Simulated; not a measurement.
{"formula": "Zr2V3Si", "space_group": "P6_3/mmc", "property": "magnetic ground state among collinear orders", "method": {"name": "r²SCAN", "program": "dft", "known_error": "On metals of V to Ni other than oxides and halides in our tests, it told rightly whether a magnet has a net moment or is an antiferromagnet in 82 of 96, made strong magnets' net moments 14% too large on average, and gave moments to 13 of 22 that have no magnetic order. Its competing phases and elements may have used any of our builds. Put on one zero, their energies agreed within 0.13 meV per atom in nine of ten, but about one magnetic run in fifty ended in another state."}, "notes": ["The moments are spins alone, and a site's is that within a sphere whose radius is about 0.4 of its atom's shortest bond.", "The polarisation is averaged over about 0.1 eV.", "Moments that are too large can reverse the polarisation's sign, as they do in iron.", "In our tests r²SCAN made most magnetic metals' net moments too large, a few by over half. A weak moment can be several times too large, and even a large one may not be real."], "caution": "Some of these results are doubtful; see the notes after them.", "values": {"magnetic_order": "ferrimagnetic", "kind_of_order_is_decided_in_this_method": true, "net_moment_μB_per_formula_unit": 1.09, "magnetisation_T": 0.13, "site_moments_μB": {"Zr": -0.04, "V": [1.13, -1.27]}, "spin_polarisation_at_fermi_level_percent": 25, "list_of_orders": [{"order": "the ground state's order (spins opposed in 2/3 of the V–V pairs at 2.50 Å, 2/3 at 2.71 Å and 2/3 at 4.55 Å)", "energy_meV_per_magnetic_atom": -33}, {"order": "spins opposed in 2/3 of the V–V pairs at 2.50 Å, 2/3 at 2.71 Å and 1/3 at 4.55 Å", "energy_meV_per_magnetic_atom": -22}, {"order": "parallel spins", "energy_meV_per_magnetic_atom": 0}, {"order": "spins opposed in 2/3 of the V–V pairs at 2.50 Å, none at 2.71 Å and none at 4.55 Å (0.3 to 0.8 μB on V)", "energy_meV_per_magnetic_atom": 16.9}]}, "structure": {"cell": {"a": 5.209, "c": 8.552}, "sites": [["Zr", "4f", "1/3", "2/3", 0.0563], ["V", "6h", 0.8265, 0.653, 0.25], ["Si", "2a", 0, 0, 0]], "relaxed_in": "r²SCAN", "starting_structure": "a calculated one from the Alexandria database"}, "ground_state": {"method": "r²SCAN", "program": "dft", "energy_above_hull_meV_per_atom": 93}, "notes_on_the_results": {"notes": ["By their coarse meshes of k-points, the list's energies can be several meV off.", "Spins are opposed in 2/3 of the V–V pairs at 2.50 Å and in 2/3 at 2.71 Å.", "This is the lowest state found from 19 collinear starts. The list's distances and energies, per V, are from rougher runs with fewer k-points, on one structure close to the final one. With the two compared states relaxed and with the full k-points, this state lies 30 meV per V below parallel spins. The list leaves out further states, from +16.9 up.", "By our own fit to the orders' energies, the couplings compete. So a non-collinear order, which this search leaves out, is likely to be lower.", "Parallel spins gain 7.7 meV per V over the state without moments, to which they first led, when they are relaxed from the opposed order's symmetrised structure and larger moments. The comparison of the orders is with that state.", "In its magnetic order, a distortion shifts atoms by up to 0.02 Å, which is averaged out in the structure that is given."]}}